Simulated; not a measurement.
{"property": "XPS core-level shifts at a defect", "host": "wurtzite AlN", "formula": "AlN", "space_group": "P6_3mc", "defect": "S on a site of N next to S on a site of N", "symbol": "S_N–S_N(0)", "charge": 0, "series": ["Core-level shifts of S in wurtzite AlN", "Core-level shifts of the host's atoms around a guest on a site of N next to S on a site of N in wurtzite AlN"], "method": "Every value is calculated by DFT, and not measured, in the plane-wave PAW program VASP 6.6.1. The cell has 160 sites, on a lattice from r²SCAN in our DFT code, with one mean-value k-point, a cutoff of 410 eV and the PAW files Al_GW, N and S_GW. The start is the lowest state of this charge in an earlier search of many sites, shapes and spins, in r²SCAN and HSE06. Its relaxation is in the meta-GGA r²SCAN, as a closed shell. That state's bonds, charges and core levels are used to choose at most three atoms, within 5.5 Å of the defect. On that structure, r²SCAN, the screened hybrid HSE06 and the GGA PBEsol give each one's binding energy as the difference of two total energies (ΔSCF), without and with a whole core hole. Its electron leaves the cell, the valence electrons relax, and the atoms and the other core electrons are held. The hole has no spin, and there is no spin–orbit coupling. Such an energy holds a constant of the PAW file, so only its shift is given, from a reference in the same supercell. Our own code aligns each cell with the perfect one by its far atoms' core levels, and takes out the potential of a charged defect's images, as Kumagai and Oba's point charges (Phys. Rev. B 89, 195205) in the crystal's calculated static permittivity. Bader charges are from critic2, with the smooth valence density summed in the whole density's basins, so they can differ from all-electron ones. The warm-ups start from neutral atoms' density, which in a charged cell draws a harmless warning from VASP's mixer (BRMIX).", "definitions": "A positive shift is to a higher binding energy. It's that between two peaks of one sample, with one Fermi level, in the limit of few defects. A defect that moves the Fermi level also moves all the peaks together, which isn't counted. A charged defect's own potential is counted, with no screening by free carriers or by a nearby defect of the other sign. The initial-state part is from the Kohn–Sham core level in the ground state, and the screening part is the rest, which is negative where the electrons screen the hole better than at the reference. The final state is the one that an SCF with a closed shell reached, and there are no satellites, widths or intensities. Few atoms lie beside a dilute defect, so a shift doesn't show that its peak could be seen. A small v is a vacancy.", "lab_check": "This method missed its lab check, whose mark was a mean miss of 25%. On 36 shifts of a host's atom with one or two known bonds changed, r²SCAN's mean miss was 0.63 eV, or 56% of the measured shifts' mean size (59% in HSE06 and 52% in PBEsol). Of the 34 that were measured at 0.3 eV or more, it gave 33 the right sign and 1 almost no shift, but it gave the smaller shift of Si–H in silicon the wrong sign. All are lines of O, C, Si, Ge or As, so no metal's line was checked, and none was measured at a lone defect in a bulk crystal. They are of the same bond at a surface, at an interface or in a film, where its strain, screening and charge differ. Our shift was too large in 13 of the 14 where our defect was charged (mostly O–H), and too small in 15 of the 22 where it was neutral. On 6 shifts between two forms of a guest, mostly in heavily doped or implanted samples, r²SCAN's mean miss was 2.55 eV (89%), with every sign right. Most of that miss is from two shifts in SiO₂ between forms of opposite charge, which it made about 2.5 times too large.", "known_error": "In our tests in r²SCAN, a cell about twice as large moved 35 shifts at 16 charged defects by a mean 0.02 eV (1.5% of their mean size) and at most 0.08, and 12 shifts at 6 neutral ones by a mean 0.04 eV (6%) and at most 0.15, at a deep defect in silicon. A cutoff of 600 eV with harder PAW files for the light elements moved 20 shifts by a mean 0.01 eV (0.7%). Like atoms' core levels in the perfect cells differ by up to 0.04 eV, and mostly by under 0.01, so a shift of under 0.1 eV means little. Searching 61 defects again, with three times the random moves, found a lower state at 7 of their 183 stable charges (4%).", "notes": ["In our tests on a few gas molecules, the frozen core of this PAW file for S made S 2p shifts about 6% larger than all-electron ΔSCF's in PySCF.", "In our tests on a few gas molecules, the frozen core of this PAW file for Al put two Al 2p shifts a mean 0.15 eV (12%) off all-electron ΔSCF's in PySCF."], "lines": [{"line": "S 2p", "atom": "S1", "which": "the defect's own S", "neighbours_in_r²SCAN": "4 Al at 2.20 to 2.42 Å", "Bader_charge_in_r²SCAN_e": -1.67, "against": "the line of S_N(+1) in the same crystal", "shift_eV": {"r²SCAN": -0.79, "HSE06": -0.78, "PBEsol": -0.75}, "agreement_between_methods": "The three methods agree on the sign. They span 0.04 eV, or 5% of their mean size.", "parts_in_r²SCAN_eV": {"initial_state": -0.7, "screening": -0.09}, "alignment_and_images_included_in_r²SCAN_eV": -0.32, "reference_sites_in_r²SCAN": [{"neighbours": "4 Al at 2.21 to 2.26 Å", "Bader_charge_e": -1.68}]}, {"line": "S 2p", "atom": "S2", "which": "the defect's own S", "neighbours_in_r²SCAN": "4 Al at 2.14 to 2.25 Å", "Bader_charge_in_r²SCAN_e": -1.75, "against": "the line of S_N(+1) in the same crystal", "shift_eV": {"r²SCAN": -1.36, "HSE06": -1.35, "PBEsol": -1.26}, "agreement_between_methods": "The three methods agree on the sign. They span 0.10 eV, or 8% of their mean size.", "parts_in_r²SCAN_eV": {"initial_state": -1.11, "screening": -0.25}, "alignment_and_images_included_in_r²SCAN_eV": -0.32, "reference_sites_in_r²SCAN": [{"neighbours": "4 Al at 2.21 to 2.26 Å", "Bader_charge_e": -1.68}]}, {"line": "Al 2p", "atom": "Al7", "which": "the Al whose bonds the defect changes most, or one of several such, which is on or near a site of its own, 2.2 Å from the nearest part of the defect", "neighbours_in_r²SCAN": "2 N at 1.86 to 1.87 Å, 2 S at 2.22 to 2.42 Å and 2 Al at 2.45 to 2.63 Å", "Bader_charge_in_r²SCAN_e": 1.21, "against": "the line of Al in the perfect crystal", "shift_eV": {"r²SCAN": -1.35, "HSE06": -1.31, "PBEsol": -1.21}, "agreement_between_methods": "The three methods agree on the sign. They span 0.14 eV, or 11% of their mean size.", "parts_in_r²SCAN_eV": {"initial_state": -0.82, "screening": -0.53}, "alignment_and_images_included_in_r²SCAN_eV": 0.16, "reference_sites_in_r²SCAN": [{"neighbours": "4 N at 1.89 to 1.90 Å", "Bader_charge_e": 2.4}]}], "structure_in_r²SCAN": {"shape": "One S lies on a 4-fold site of N, with 4 Al at 2.20 to 2.42 Å. One S lies 0.32 Å from a 4-fold site of N, with 4 Al at 2.14 to 2.25 Å. Those two atoms are 3.04 Å apart. Of the host's other atoms, these have drawn together: Al–Al from 3.11 to 2.45 Å.", "largest_force_eV_per_Å": 0.02, "triplet_above_the_closed_shell_at_this_structure_and_k_point_eV": 1.46, "nearest_and_most_shifted_atoms": {"columns": "atom, x, y and z (Å from the defect's middle), Bader charge (e), and initial-state shift (eV; Al 2p, N 1s and S 2p) from its own site in the perfect crystal, or for one of the defect's own atoms from its reference", "rows": ["S1 -1.508 0.149 0.128 -1.67 -0.70", "S2 1.508 -0.149 -0.127 -1.75 -1.11", "Al3 1.493 -2.076 0.800 +2.37 +0.25", "Al4 1.501 0.041 -2.308 +2.39 +0.34", "Al5 -3.383 1.092 0.786 +2.37 +0.24", "Al6 -1.595 -1.964 0.776 +2.38 +0.41", "Al7 0.372 1.397 0.991 +1.21 -0.82", "Al8 -1.599 0.079 -2.113 +2.38 +0.39", "Al9 2.990 1.225 0.854 +2.32 -0.39", "N10 1.495 -1.818 -2.532 -2.39 -0.05", "N11 3.078 -2.726 0.104 -2.39 +0.10", "N12 4.542 0.120 0.141 -2.38 -0.18", "N13 3.083 0.990 -2.501 -2.39 -0.09", "N14 -0.072 -2.776 0.094 -2.39 +0.23", "Al15 -1.627 0.065 3.199 +2.40 +0.09", "N16 -0.124 2.897 0.016 -2.40 -0.59", "N17 3.197 2.875 -0.011 -2.41 -0.68", "Al18 1.565 3.529 0.757 +2.36 -0.52", "N19 1.509 0.050 -4.865 -2.42 +0.46", "Al20 4.663 3.695 0.676 +2.40 -0.40"]}, "references": {"S_N(+1)": "One S lies on a 4-fold site of N, with 4 Al at 2.21 to 2.26 Å."}, "primitive_cell_Å": ["3.1071 0.0000 0.0000", "-1.5536 2.6908 0.0000", "0.0000 0.0000 4.9789"], "supercell_matrix": [[-4, 0, 0], [1, -2, 2], [2, 5, 0]], "nearest_image_Å": 12.4}, "run_times": ["r²SCAN relaxation in VASP, with core levels and a triplet's single point, 2 runs (160 atoms): 326 to 329 s each on 16 vCPUs (AMD EPYC, Intel Xeon).", "r²SCAN relaxation of the perfect cell in VASP, with core levels (160 atoms): 205 s on 16 vCPUs (AMD EPYC).", "r²SCAN single point in VASP, and its Bader charges in critic2, 3 runs (160 atoms): 215 to 251 s each on 16 vCPUs (AMD EPYC, Intel Xeon).", "r²SCAN single points without a core hole and with each, in VASP, from a semilocal warm-up, 4 runs (160 atoms): 252 to 549 s each on 16 vCPUs (AMD EPYC).", "HSE06 single point without a core hole, in VASP, from a semilocal warm-up, 3 runs (160 atoms): 453 to 627 s each on 16 vCPUs (AMD EPYC, Intel Xeon).", "HSE06 single point with a core hole, in VASP, from a semilocal warm-up, 6 runs (160 atoms): 383 to 751 s each on 16 vCPUs (AMD EPYC, Intel Xeon).", "PBEsol single points without a core hole and with each, in VASP, from a semilocal warm-up, 4 runs (160 atoms): 89 to 299 s each on 16 vCPUs (AMD EPYC, Intel Xeon).", "PBEsol single point without a core hole, in VASP, from a semilocal warm-up (160 atoms): 59 s on 16 vCPUs (Intel Xeon)."]}